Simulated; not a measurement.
{"formula": "AgAlSeS", "space_group": "Cc", "property": "point defect", "of": {"defect": "Ni on Al's site"}, "method": {"name": "DD-RSH-CAM supercell at one k-point, with the atoms held where r²SCAN left them after a search in PBEsol, and corrected for its size", "program": "VASP 6.6.1, with our DFT code for the band gap and the permittivities, and pydefect 0.10.1 for the correction", "known_error": "Only four levels of V to Ni in semiconductors were checked, which were 0.5 eV from measured ones on average and up to 1.2."}, "notes": ["Charges from +3 to −3 were calculated, in a supercell of 48 atoms whose images lie 10.7 Å apart. There, at one mean-value k-point, away from Γ, VASP relaxed 34 defect structures with PBEsol, and then, with r²SCAN, the best at each charge that the defect held. A relaxation stops, often at its first step in the second functional, once it is predicted to gain under 4 meV more in the first or 8 meV in the second, and that gain is counted. One that runs out of steps may have up to 50 meV left. The size correction (after Kumagai and Oba) uses a static permittivity of 7.8 to 8.3 by axis.", "The remaining notes are on the crystal's structure and ground state.", "r²SCAN puts Cu's and Ag's filled d levels too high, so such a compound's gap is typically 0.6 to 1.1 eV too narrow, and can close."], "caution": "Some of these results are doubtful; see the notes after them.", "values": {"stable_charges": null, "transition_levels": null}, "structure": {"cell": {"a": 8.291, "b": 8.303, "c": 6.677, "beta": 127.36}, "sites": [["Ag", "4a", 0, 0.1414, 0], ["Al", "4a", 0.016, 0.3799, 0.5011], ["Se", "4a", 0.1545, 0.1399, 0.747], ["S", "4a", 0.1173, 0.4013, 0.2543]], "relaxed_in": "r²SCAN", "starting_structure": "a calculated one, made by putting other elements into a structure from the Materials Project or the Crystallography Open Database and relaxing it with the learned potential PET-OMat"}, "ground_state": {"method": "r²SCAN", "program": "our DFT code", "energy_above_hull_meV_per_atom": 4, "magnetic_order": "none"}, "notes_on_the_results": {"notes": ["VASP then ran DD-RSH-CAM on five of the defect's structures and on the perfect cell, with the atoms held. Those are the states that were stable in r²SCAN or might become so, with any other spin that lay lowest in PBEsol but that neither of the two could hold, and the hybrid hasn't tested any other charge. The valence-band top is the perfect cell's highest level, moved by r²SCAN's step from its k-point to the true top, and the gap of 3.3 eV is DD-RSH-CAM's by our DFT code. DD-RSH-CAM's share of exact exchange falls from 100% at short range to 18% at long range, which is the inverse of the crystal's electronic permittivity, and is half way between at 0.4 Å.", "Its levels in DD-RSH-CAM aren't settled, since at a charge of +1 a carrier has a wide orbital, which in so small a cell gains up to 0.3 eV too much by exchange with itself.", "Counting from the valence-band top, the study from r²SCAN's energies, in HSE06's gap of 2.7 eV, has (+1/0) at 0.35 eV; (0/−1) at 1.16 eV. That puts (+1/0) 2.34 eV and (0/−1) 1.52 eV below HSE06's conduction-band bottom. Not all of that study's levels are settled.", "These further numbers aren't settled. By DD-RSH-CAM's own states, at +2, +1, 0, −1 and −2, (+1/0) lies 0.19 eV above the valence-band top, and (0/−1) lies 0.49 eV above the valence-band top. The energy of so spread a hole depends on the cell. At its one k-point, the perfect crystal's highest filled level lies 0.09 eV below the valence-band top, and the hole gains up to 0.31 eV by exchange with itself."]}, "run_times": {"this_property": ["Our DFT code, r²SCAN DFPT permittivity and Born charges with their ground state (8 atoms, 80 k-points, further k-points of its own for the field's response): 33 s on 16 vCPUs (AMD EPYC).", "Our DFT code, RPA@r²SCAN dielectric matrix at one q-point with its ground state (8 atoms, 4 k-points, 762 empty bands, 150 eV screening cutoff): 25 s on 16 vCPUs (AMD EPYC).", "Our DFT code, DD-RSH-CAM single point (8 atoms, 60 k-points): 80 s on 16 vCPUs (AMD EPYC).", "Our DFT code, DD-RSH-CAM's screened stand-in single point with band energies (8 atoms, 60 k-points, bands at 3 k-points): 55 s on 16 vCPUs (AMD EPYC).", "Our DFT code, r²SCAN single point (8 atoms, 60 k-points): 10 s on 4 vCPUs (AMD EPYC).", "Our DFT code, HSE06 single point with band energies (8 atoms, 60 k-points, bands at 3 k-points): 54 s on 16 vCPUs (AMD EPYC).", "Our DFT code, r²SCAN single point with band energies (8 atoms, 5×5×5 k-mesh, bands at 4 k-points): 14 s on 4 vCPUs (AMD EPYC).", "Our DFT code, r²SCAN DFPT Γ-point phonons, permittivity and Born charges with their ground state (8 atoms, 80 k-points, further k-points of its own for the field's response): 42 s on 16 vCPUs (AMD EPYC).", "pydefect, finite-size charge corrections, 42 runs: 2 to 3 s each on 4 vCPUs, summing to 1.8 min.", "Its runs, timed or not, include those on the perfect crystal, and the semilocal search for the defect's structures."]}}